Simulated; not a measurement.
{"formula": "VOF3", "space_group": "P1", "property": "relaxed structure and formation energy", "method": {"name": "r²SCAN+rVV10", "program": "dft", "known_error": "On layered crystals in our tests, it missed measured formation enthalpies by 0.08 eV per atom and volumes by 1.9% on average; but in 131 F-rich crystals, r²SCAN+rVV10, mostly without a U, made every volume smaller than the measured one, by 6% on average. Its competing phases and elements may have used any of our builds. Put on one zero, their energies agreed within 0.13 meV per atom in nine of ten, but about one magnetic run in fifty ended in another state."}, "notes": ["The hull is built from a list of measured and predicted phases of these elements, in the same method. Most of those were relaxed by a learned potential and then loosely by DFT, which in a few left the potential's cell as it was.", "In our tests the cohesive energies of 22 transition metals missed by 0.4 eV per atom on average, and a compound carries its elements' errors in proportion.", "A label such as V1 counts that element's sites, in the structure's order.", "The formation energy is relative to bcc V, O₂ molecules and F₂ molecules.", "In our tests on thirteen oxides of pentavalent V, the gap in r²SCAN was from 13% narrower than the measured one to 30% wider, and more often wider."], "caution": "Some of these results are doubtful; see the notes after them.", "structure": {"cell": {"a": 5.564, "b": 4.798, "c": 9.208, "alpha": 79.87, "beta": 87.47, "gamma": 88.36}, "sites": [["V", "1a", 0, 0, 0], ["V", "1a", 0.0163, 0.5058, 0.5045], ["V", "1a", 0.4448, 0.7501, 0.752], ["V", "1a", 0.5152, 0.2526, 0.2513], ["O", "1a", 0.2005, 0.0944, 0.0936], ["O", "1a", 0.2178, 0.6027, 0.6022], ["O", "1a", 0.2254, 0.8507, 0.8512], ["O", "1a", 0.7237, 0.3443, 0.3402], ["F", "1a", -0.0426, 0.6428, 0.0694], ["F", "1a", -0.012, 0.1448, 0.5681], ["F", "1a", 0.2472, 0.3535, 0.3558], ["F", "1a", 0.4779, 0.8943, 0.3208], ["F", "1a", 0.4673, 0.3877, 0.814], ["F", "1a", 0.4686, 0.5342, 0.1072], ["F", "1a", 0.4738, 1.0259, 0.6034], ["F", "1a", 0.721, 0.1006, 0.0982], ["F", "1a", 0.747, 0.5954, 0.5942], ["F", "1a", 0.6951, 0.8361, 0.8411], ["F", "1a", 0.9568, 0.2818, 0.8554], ["F", "1a", 0.9906, 0.7812, 0.3559]], "relaxed_in": "r²SCAN+rVV10", "before_relaxation": {"source": "a calculated one from the Materials Project", "space_group": "P1", "cell": {"a": 5.343, "b": 5.561, "c": 9.635, "alpha": 88.78, "beta": 87.74, "gamma": 88.66}, "sites": [["V", "1a", 0, 0, 0], ["V", "1a", 0.0146, 0.4984, 0.5069], ["V", "1a", 0.4579, 0.7457, 0.7531], ["V", "1a", 0.522, 0.2275, 0.2561], ["O", "1a", 0.1754, 0.1572, 0.0927], ["O", "1a", 0.1903, 0.6595, 0.605], ["O", "1a", 0.263, 0.9135, 0.8512], ["O", "1a", 0.76, 0.2579, 0.3509], ["F", "1a", 0.0351, 0.6999, 0.0626], ["F", "1a", 0.0783, 0.1988, 0.5633], ["F", "1a", 0.2763, 0.4148, 0.357], ["F", "1a", 0.3804, 0.9587, 0.3188], ["F", "1a", 0.3935, 0.449, 0.8104], ["F", "1a", 0.5429, 0.4667, 0.1316], ["F", "1a", 0.5646, 0.9474, 0.6207], ["F", "1a", 0.6903, 0.0231, 0.1107], ["F", "1a", 0.7135, 0.5032, 0.6002], ["F", "1a", 0.7429, 0.7544, 0.8452], ["F", "1a", 0.8684, 0.2057, 0.8782], ["F", "1a", 0.9095, 0.7067, 0.379]]}}, "values": {"formation_energy_eV_per_atom": -2.875, "energy_above_hull_meV_per_atom": 16, "cohesive_energy_eV_per_atom": 4.96, "band_gap_eV": 3.39, "gap_is_direct": true, "least_direct_gap_eV": 3.39, "density_g_per_cm3": 3.41, "volume_Å3_per_atom": 12.08, "magnetic_order": "none", "dimensions_of_bonding": 2, "is_polar": true, "nearest_neighbours_Å": {"V–O": 1.56, "V–F": 1.73}, "neighbours": {"V1 and V3": "2 O (1 at 1.56 to 1.61 and 1 at 2.03 to 2.13 Å) and 4 F (3 at 1.73 to 1.86 and 1 at 2.36 to 2.52 Å)", "V2": "1 O at 1.60 Å and 4 F (3 at 1.73 to 1.76 and 1 at 2.05 Å) [VOF₄ square pyramid]", "V4": "1 O at 1.57 Å and 4 F (2 at 1.74, 1 at 1.84 and 1 at 2.00 Å) [VOF₄ square pyramid]", "O1 and O4": "1 V at 1.56 to 1.57 Å", "O2 and O3": "2 V (1 at 1.60 to 1.61 and 1 at 2.03 to 2.13 Å) (169 to 172° apart)", "F1, F2, F4, F5, F6, F7, F11 and F12": "1 V at 1.73 to 1.74 Å", "F3 and F8": "2 V at 1.84 to 2.05 Å (158 to 165° apart)", "F9 and F10": "2 V (1 at 1.74 to 1.76 and 1 at 2.36 to 2.52 Å) (167 to 169° apart)"}, "shortest_distances_of_other_pairs_Å": {"V–V": 3.62}, "lowest_mixture_of_other_formulas": [{"formula": "V6O5F19", "space_group": "P1", "share_of_atoms": 0.857, "formation_energy_eV_per_atom": -2.917, "structure_is_from": "the Materials Project"}, {"formula": "V2O3F4", "space_group": "C2/c", "share_of_atoms": 0.129, "formation_energy_eV_per_atom": -2.801, "structure_is_from": "our own calculations"}, {"formula": "O2", "space_group": "C2/m", "share_of_atoms": 0.014, "formation_energy_eV_per_atom": -0.068, "structure_is_from": "the Materials Project"}], "energy_above_that_mixture_meV_per_atom": -13}, "measured": ["Measured on VOF3 (phase not stated): density 2.459 g/cm³ (293 K, pycnometry).", "Measured on VOF3 (P21/c): volume 13.02 Å³/atom (183 K, diffraction)."], "notes_on_the_results": {"notes": ["DFT reaches this structure both by itself and after a learned potential has taken the relaxation's first steps. No distortion of lower symmetry was looked for, except any that an order of spins or orbitals brings, so the crystal may be unstable against one.", "The crystal's relaxation moved far from the starting structure.", "Through its 1 to 2 O and 4 F, each V shares corners with 2 to 4 V (V–O/F–V 158 to 172°).", "The strongest bonds, judged by their lengths, form layers, and the shortest contact between those is F–F at 2.77 Å.", "The crystal lies 16 meV per atom above another structure of this formula, one from our own calculations in space group P2_1/c. That structure has a formation energy of −2.891 eV per atom and 12.7 Å³ per atom, and is listed with 20 atoms in its primitive cell. On its own mesh of k-points, that structure's gap is 3.8 eV in r²SCAN+rVV10.", "Another structure of this formula, one from the Materials Project in space group P2_1/c, lies 1 meV per atom above the crystal, which counts as a tie, and its volume is about 6% larger.", "No moments survive from a start with parallel spins.", "The band gap is direct, at the zone-boundary point k = (0.5, 0.5, 0). Here k is in the reciprocal axes of the conventional cell."]}, "run_times": {"relaxation_and_ground_state": ["The learned potential PET-OMat, first guess at the structure, which DFT may not use (20 atoms): 18 s on 4 vCPUs (AMD EPYC).", "r²SCAN+rVV10 single point, 2 runs (20 atoms, spin-polarised): 10 s (32 k-points) and 11 s (36 k-points) on 16 vCPUs (Intel Xeon).", "r²SCAN+rVV10 relaxation, 5 runs (20 atoms): from 10 s (24 k-points, 3 steps) to 34 s (36 k-points, 12 steps) on 16 vCPUs (Intel Xeon), summing to 1.8 min.", "r²SCAN+rVV10 single point with band energies, 2 runs (20 atoms, 40 k-points): 15 s (bands at 38 k-points) and 19 s (bands at 153 k-points) on 16 vCPUs (Intel Xeon).", "Together these used 45 vCPU-minutes."]}}